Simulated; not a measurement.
{"formula": "ZrPtZn2", "space_group": "Cmcm", "property": "plasma frequency and Fermi velocity", "method": {"name": "r²SCAN", "program": "The DFT code and BoltzTraP2 26.3.1", "known_error": "In our tests on 28 metals, its plasma frequencies missed the measured ones by 13% in the median and were mostly too high, most of all in the magnets Fe and FeSn, at 1.7 and 2.6 times the measured."}, "notes": ["BoltzTraP2 interpolated the bands from 3246 irreducible k-points. The sums over the Fermi surface are at 300 K, without spin–orbit coupling. The plasma frequency is Drude's, unscreened. All electrons are taken to have one mean free path λ, which isn't calculated. Correlations that make electrons heavier are left out."], "structure": {"cell": {"a": 4.291, "b": 9.38, "c": 6.577}, "sites": [["Zr", "4c", 0, 0.085, 0.25], ["Pt", "4c", 0, 0.7909, 0.25], ["Zn", "8f", 0, 0.3752, 0.0567]], "relaxed_in": "r²SCAN", "starting_structure": "a calculated one from the Alexandria database"}, "values": {"plasma_frequency_eV": 4.03, "rms_fermi_velocity_1e5_m_per_s": 4.23, "resistivity_times_mean_free_path_1e-16_ohm_m2": 14.2, "lowest_plasma_frequency_eV": 3.74, "highest_plasma_frequency_eV": 4.24, "resistivity_times_mean_free_path_along_best_axis_1e-16_ohm_m2": 12.4, "resistivity_times_mean_free_path_along_worst_axis_1e-16_ohm_m2": 15.3}, "ground_state": {"method": "r²SCAN", "program": "dft", "energy_above_hull_meV_per_atom": 64, "magnetic_order": "none"}, "notes_on_the_results": {"notes": ["The plasma frequency is 4.24 eV along b, 4.10 along a and 3.74 along c, with a root mean square of 4.03. On their own k-mesh, these sums have 0.57 states per eV and atom at the Fermi level.", "The resistivity times λ is 12.4 × 10⁻¹⁶ Ω m² along b, 15.2 along a and 15.3 along c, with a harmonic mean of 14.2.", "The remaining notes are on the crystal's structure and ground state.", "The crystal's relaxation began in space group P2_1/m with 8 atoms in the primitive cell, and ended within 0.03 Å of the higher symmetry of space group Cmcm."]}, "run_times": {"this_property": ["r²SCAN single point with band energies, 8 runs (8 atoms, 350 k-points): from 13 s (bands at 161 k-points) to 38 s (bands at 1,623 k-points) on 16 vCPUs (Intel Xeon), summing to 3.2 min.", "BoltzTraP2, band interpolation and Boltzmann transport, 3 runs (8 atoms, 6 bands): from 5 s (161 irreducible k-points) to 13 s (1,183 irreducible k-points) on 4 vCPUs (AMD EPYC), summing to 24 s.", "BoltzTraP2, band interpolation and Boltzmann transport (8 atoms, 6 bands, 3,246 irreducible k-points): 21 s on 32 vCPUs (AMD EPYC).", "Together these used 63 vCPU-minutes."]}}